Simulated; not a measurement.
{"formula": "Cs4CaMg3F12", "space_group": "R-3m", "property": "effective masses", "method": {"name": "r²SCAN without spin–orbit coupling or phonons, as the bare bands' conductivity masses, averaged over each edge's carriers at 300 K", "program": "The DFT code and BoltzTraP2 26.3.1", "known_error": "We have no test on bands as narrow as its holes', whose masses depend strongly on the functional, and whose real carriers often hop as small polarons, while in our tests the electrons' masses of 12 semiconductors were 8% off HSE06's."}, "notes": ["A carrier's mass is the harmonic mean over directions.", "The distance to the next band is the least at one k-point, among the states within 0.1 eV of the edge.", "A density-of-states mass gives the effective density of states at 300 K, and can lie under the conductivity mass where a band isn't parabolic.", "Values are capped at 50 mₑ. A heavier mass is only rough, and the interpolation's noise can make it far too light.", "Coordinates of k are in the reciprocal axes of the conventional cell.", "The remaining notes are on the crystal's structure and ground state.", "The gap of a halide in r²SCAN is typically 25 to 35% too narrow, by our tests."], "caution": "Some of these results are doubtful; see the notes after them.", "values": {"electron_mass_mₑ": 0.46, "electron_masses_by_direction_mₑ": {"in the ab plane": 0.48, "along c": 0.44}, "electron_density_of_states_mass_mₑ": 0.46, "effective_density_of_conduction_states_at_300_K_per_cm3": 7.8e+18, "conduction_bottom_at": "Γ", "distance_to_the_next_conduction_band_eV": 1.18, "hole_mass_mₑ": 26, "hole_masses_by_direction_mₑ": {"in the ab plane": 19, "along c": "over 50"}, "hole_density_of_states_mass_mₑ": 20, "effective_density_of_valence_states_at_300_K_per_cm3": 2.2e+21, "valence_top_at": "near k = (0.14, 0, 0)", "distance_to_the_next_valence_band_eV": 0.0}, "structure": {"cell": {"a": 6.236, "c": 29.892}, "sites": [["Cs", "6c", 0, 0, 0.1313], ["Cs", "6c", 0, 0, 0.2835], ["Ca", "3a", 0, 0, 0], ["Mg", "3b", 0, 0, 0.5], ["Mg", "6c", 0, 0, 0.409], ["F", "18h", 0.1383, 0.8617, 0.4565], ["F", "18h", 0.1573, 0.8427, 0.6246]], "relaxed_in": "r²SCAN", "starting_structure": "a measured one from the Crystallography Open Database"}, "ground_state": {"method": "r²SCAN", "program": "dft", "energy_above_hull_meV_per_atom": 0, "magnetic_order": "none"}, "notes_on_the_results": {"notes": ["The valence band comes within 0.02 eV of its top at Γ too.", "Holes, whose edge lies at a point near k = (0.14, 0, 0): 18.7 mₑ in the ab plane and 110 along c, with a harmonic mean of 25.8. Their band comes within 0.02 eV of that edge at Γ, where the gap counts as direct. Their density-of-states mass, with all bands and valleys, is 19.6 mₑ. At the edge's own wavevector, the next band lies 0.09 eV lower. Among the states within 0.1 eV of the edge, that vertical distance falls to zero.", "HSE06 puts a band edge in another valley, so the masses may differ from these."]}, "run_times": {"this_property": ["r²SCAN single point with band energies (20 atoms, 32 k-points, bands at 28 k-points): 18 s on 4 vCPUs (AMD EPYC).", "r²SCAN single point with band energies, 4 runs (20 atoms, 32 k-points): from 12 s (bands at 64 k-points) to 36 s (bands at 320 k-points) on 16 vCPUs (AMD EPYC), summing to 88 s.", "BoltzTraP2, band interpolation and Boltzmann transport (20 atoms, 13 bands, 190 irreducible k-points): 8 s on 4 vCPUs (AMD EPYC).", "Together these used 25 vCPU-minutes."]}}